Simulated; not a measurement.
{"formula": "Ca4Ir", "space_group": "I4_1/amd", "property": "orbital make-up of the electronic states", "method": {"name": "r²SCAN, with Löwdin's projections of the states", "program": "our DFT code", "known_error": "In our tests on 61 crystals, our DFT code and VASP agreed within 0.05 eV on a centre and 1 point on a share nine times in ten, but another choice of orbitals often changes a share by 10 to 60% of itself, and typically moves a centre by 0.1 eV, or by 0.3 for an early metal's d and 0.7 for a metal's p."}, "notes": ["Our DFT code projects the states on free atoms' orbitals, made orthogonal by Löwdin's method, and our own script averages over energy, so counts and shares are approximate.", "A shell's centre is the mean energy of the middle 80% of its filled states, over all its element's atoms, and its marks are the means around their 10% and 90% points. Its count includes its share of the bonds, so a formally empty shell has one too.", "Energies are from the Fermi level, and states are counted down to −12 eV. A shell may have gaps between its marks, so its centre is a mean and needn't be a level. Weight in a distant band can pull a mark far out, and the centre too.", "Densities of states are of both spins, and are converged to about 5%, except beside narrow peaks and in dips. Those at the Fermi level are averaged over about 0.1 eV, so beside a steep edge they take in its tail.", "The rest of the states lies in shells that aren't named, such as most elements' outer s, or in no orbital, as between the atoms. Most metals' empty p shells aren't projected on, so their neighbours' counts and shares take in part of that weight.", "The empty d shell of Ca is projected on for the shares, and not for the counts.", "The d shell of Ca is wide enough to take in part of the neighbours' states, so its weight at the Fermi level can be too high.", "These states are calculated without spin–orbit coupling, which would split Ir 5d."], "structure": {"origin_choice": 2, "cell": {"a": 9.048, "c": 8.205}, "sites": [["Ca", "16h", 0, 0.0531, 0.1914], ["Ir", "4a", 0, 0.75, 0.125]], "relaxed_in": "r²SCAN", "starting_structure": "a calculated one, made by putting other elements into a structure from the Materials Project or the Crystallography Open Database and relaxing it with the learned potential PET-OMat"}, "values": {"filled_shells": {"Ir 5d": {"electrons_per_atom": 8.9, "centre_eV": -2.07, "lower_mark_eV": -2.3, "upper_mark_eV": -1.7}}, "states_at_the_fermi_level_per_eV_per_atom": 0.52, "mean_states_per_eV_per_atom_in_ranges_from_the_fermi_level": {"−1.5 to 0 eV": 0.5, "−0.3 to 0 eV": 0.42, "0 to 0.3 eV": 0.61, "0 to 1.5 eV": 0.96}, "shares_at_the_fermi_level_percent": {"Ca 3d": 55, "Ir 5d": 7, "the rest": 38}, "states_at_the_fermi_level_per_eV_per_atom_of_its_element": {"Ca 3d": 0.36, "Ir 5d": 0.19}}, "ground_state": {"method": "r²SCAN", "program": "our DFT code", "energy_above_hull_meV_per_atom": 0, "magnetic_order": "none"}, "notes_on_the_results": {"notes": ["Within 1.5 eV of the Fermi level the density of states, per eV and atom and averaged over about 0.1 eV, is highest (1.35) at +1.10 eV. Within 1.5 eV of the Fermi level it is lowest (0.35) at −1.20 eV."]}, "run_times": {"this_property": ["Our DFT code, r²SCAN single point with density of states, 2 runs (10 atoms, 6×6×6 k-mesh, 11×11×11 k-mesh for the density of states): 21 to 27 s each on 16 vCPUs (AMD EPYC).", "Of these, the runs added for the analysis of the shells (methods run: r²SCAN) used 7.2 vCPU-minutes.", "Of these, the runs added for the analysis of the Fermi level (methods run: r²SCAN) used 5.6 vCPU-minutes.", "A calculation may also rest on runs that weren't added for it."]}}